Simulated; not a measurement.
{"formula": "Ba3Ga2N4", "space_group": "Pnna", "property": "lattice thermal conductivity", "of": {"temperature_K": 300}, "method": {"name": "the phonons' Boltzmann equation with three-phonon, four-phonon and isotope scattering, and wave-like tunnelling between branches, on forces from r²SCAN", "program": "The DFT code, phono3py 4.13 and FourPhonon 1.3, with our own scripts for the force constants", "known_error": "In our test of r²SCAN near 300 K on 44 crystals that are bonded in three dimensions, it lay typically 13% above single crystals' measured values and 50% above polycrystals', and one in ten was off by a factor of 2."}, "notes": ["The conductivity is a mean over directions, for the perfect lattice as it is at 0 K, whether or not that survives to this temperature.", "The force constants were fitted to the forces in 40 randomly displaced supercells, with Born charges found by perturbation theory with r²SCAN.", "The strongest bonds set the cubic forces' share, which says little of a loosely held atom.", "The carriers' medians are weighted by the heat that each mode carries, and that of the free path needn't be the product of the other two. These medians follow whichever modes still carry the heat, so more scattering can raise them.", "The carriers' speed along a direction is only its part that way, and the figures that name no direction are of the mean.", "Branches are counted from the lowest at each wavevector.", "The phonons' mesh has 175 wavevectors, and a listed mode's share of the heat is that of all its equivalent wavevectors together. The modes nearest Γ also stand for the longer waves that the mesh misses, so their shares, and those of the lowest frequencies, depend on the mesh.", "Tunnelling between branches is in the conductivity, and is left out of the shares of the heat and of the medians.", "An element's sites are numbered in the order in which the structure lists them.", "Wavevectors q are in the reciprocal axes of the conventional cell.", "The remaining notes are on the crystal's structure and ground state.", "The gap in r²SCAN is typically 20 to 30% too narrow, by our tests."], "structure": {"cell": {"a": 6.209, "b": 10.491, "c": 10.063}, "sites": [["Ba", "4c", 0.25, 0, 0.094], ["Ba", "8e", 0.1103, 0.1557, 0.413], ["Ga", "4c", 0.25, 0, 0.7701], ["Ga", "4d", 0.6638, 0.25, 0.25], ["N", "8e", 0.0217, 0.0963, 0.6716], ["N", "8e", 0.1406, 0.647, 0.6282]], "relaxed_in": "r²SCAN", "starting_structure": "a measured one from the Crystallography Open Database"}, "values": {"conductivity_W_per_m_K": 2.0, "conductivity_by_axis_W_per_m_K": {"a": 1.6, "b": 3.1, "c": 1.4}, "isotopically_pure_conductivity_W_per_m_K": 2.1, "conductivity_in_100_nm_grains_W_per_m_K": 1.7, "conductivity_by_axis_within_one_100_nm_grain_W_per_m_K": {"a": 1.3, "b": 2.8, "c": 1.1}, "frequency_below_which_heat_is_carried_in_100_nm_grains_cm-1": {"50%": 75, "90%": 260}, "percent_of_heat_by_the_lowest_three_branches_in_100_nm_grains": 30, "lattice_thermal_diffusivity_mm2_per_s": 1.1, "isochoric_heat_capacity_MJ_per_m3_K": 1.94, "heat_carriers": {"median_free_path_nm": 7.6, "median_speed_km_per_s": 2.0, "median_lifetime_ps": 4.7, "percent_of_heat_capacity_that_carries_half_the_heat": 2.0}, "heat_carriers_along_the_best_direction": {"median_speed_km_per_s": 2.0, "median_lifetime_ps": 2.0, "percent_of_heat_capacity_that_carries_half_the_heat": 1.6}, "heat_carriers_along_the_worst_direction": {"median_speed_km_per_s": 1.5, "median_lifetime_ps": 9.5, "percent_of_heat_capacity_that_carries_half_the_heat": 0.29}, "frequency_below_which_heat_is_carried_cm-1": {"50%": 53, "90%": 257}, "percent_of_heat_by_frequency_cm-1": {"0 to 50": 48, "50 to 100": 16, "100 to 150": 6, "150 to 200": 5, "200 to 250": 10, "250 to 300": 9, "over 300": 5}, "percent_of_heat_by_branch": {"1": 14, "2": 16, "3": 7, "4": 8, "5": 3, "6": 2, "7 to 108": 50}, "modes_that_carry_the_most_heat": [{"branch": 4, "at": "q = (1/7, 0, 0)", "equivalent_wavevectors": 2, "frequency_cm-1": 35, "speed_km_per_s": 4.5, "lifetime_ps": 21, "percent_of_heat": 3.9}, {"branch": 3, "at": "q = (0, 0, 1/5)", "equivalent_wavevectors": 2, "frequency_cm-1": 29, "speed_km_per_s": 4.2, "lifetime_ps": 20, "percent_of_heat": 2.8}, {"branch": 4, "at": "q = (0, 1/5, 1/5)", "equivalent_wavevectors": 4, "frequency_cm-1": 38, "speed_km_per_s": 3.8, "lifetime_ps": 12, "percent_of_heat": 2.2}, {"branch": 3, "at": "q = (0, 1/5, 0)", "equivalent_wavevectors": 2, "frequency_cm-1": 32, "speed_km_per_s": 4.5, "lifetime_ps": 15, "percent_of_heat": 2.2}, {"branch": 2, "at": "q = (1/7, 0, 0)", "equivalent_wavevectors": 2, "frequency_cm-1": 17, "speed_km_per_s": 2.2, "lifetime_ps": 44, "percent_of_heat": 2.0}, {"branch": 2, "at": "q = (0, 1/5, 0)", "equivalent_wavevectors": 2, "frequency_cm-1": 13, "speed_km_per_s": 2.0, "lifetime_ps": 64, "percent_of_heat": 1.9}, {"branch": 5, "at": "q = (1/7, 1/5, 0)", "equivalent_wavevectors": 4, "frequency_cm-1": 42, "speed_km_per_s": 3.5, "lifetime_ps": 10, "percent_of_heat": 1.9}, {"branch": 1, "at": "q = (1/7, 1/5, 1/5)", "equivalent_wavevectors": 8, "frequency_cm-1": 25, "speed_km_per_s": 2.0, "lifetime_ps": 17, "percent_of_heat": 1.7}], "heat_capacity_weighted_anharmonic_linewidth_percent_of_frequency": 2.5, "cubic_forces_at_classical_thermal_displacements_percent_of_harmonic": 18, "four_phonon_percent_of_heat_carrying_phonons_scattering": 7, "tunnelling_percent_of_conductivity": 19}, "ground_state": {"method": "r²SCAN", "program": "dft", "energy_above_hull_meV_per_atom": 0, "magnetic_order": "none"}, "notes_on_the_results": {"notes": ["The conductivity would be 6% higher without four-phonon scattering, and unchanged in the relaxation-time approximation.", "Our own correction for the longest sound waves, which phono3py's mesh samples poorly, gives 11% of the conductivity.", "The grains' walls are taken to scatter every phonon. The conductivity in grains includes 0.40 W/(m K) of tunnelling, which was calculated again with the walls' scattering added to the modes' widths. The values by axis within one grain include tunnelling.", "Tunnelling isn't calculated again for the mean values without four-phonon scattering and with one isotope of each element, but is held at 0.40 W/(m K).", "By the fitted force constants, the lowest optical mode at Γ is 27 cm⁻¹, with 70% of its kinetic energy on Ba (42% on Ba1 and 27% on Ba2), 18% on Ga (11% on Ga1) and 12% on N (11% on N1); and the lowest mode of the waves that double the cell, at q = (0, 0, 1/2), is 26 cm⁻¹, with 80% of its kinetic energy on Ba (41% on Ba2 and 39% on Ba1) and 14% on Ga. Under 40 cm⁻¹ the fit can be off by tens of cm⁻¹, and can hide a weak instability. A mode can be low because its atoms are heavy, so these shares needn't show which atom is held most loosely.", "A separate calculation of its harmonic spectrum, by frozen waves, found no imaginary mode at its own wavevectors."]}, "run_times": {"this_property": ["Drawing of randomly displaced supercells: 2 s on 4 vCPUs (AMD EPYC).", "r²SCAN single point, 40 runs: from 14 s (108 atoms, 2 k-points) to 70 s (180 atoms, 4 k-points) on 16 vCPUs (AMD EPYC), summing to 19 min.", "r²SCAN single point, 4 runs (108 atoms, 1 k-point): 24 to 26 s each on 4 vCPUs (AMD EPYC), summing to 1.7 min.", "r²SCAN DFPT permittivity and Born charges with their ground state (36 atoms, 24 k-points, further k-points of its own for the field's response): 67 s on 16 vCPUs (AMD EPYC).", "phono3py and FourPhonon, phonon Boltzmann transport with three-phonon scattering and randomly sampled four-phonon processes, after a fit of force constants to given forces (36 atoms, 175 three-phonon q-points): 5.9 min on 16 vCPUs (Intel Xeon).", "Together these used 7.1 vCPU-hours."]}}